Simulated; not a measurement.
{"material": "amorphous Si₅₀K₂₉Na₂₁ oxide", "nominal_atomic_percent": {"K": 12.89, "Na": 9.33, "O": 55.56, "Si": 22.22}, "how_its_cells_were_made": "The learned potential PET-MAD-S 1.6 cooled 6 melts of about 99 atoms (starting temperature 3500 to 4200 K) at 76 to 92 K/ps, with its pressure corrected to DFT's, to 45% of their starting temperature, and then to 300 K in a few ps. VASP, in r²SCAN+rVV10 without spin, then relaxed each glass's atoms and volume at 0 K. Springs kept the hot anions from pairing. So fast a quench leaves more disorder than a real glass has, and the composition may really crystallise or unmix.", "cells": 6, "density": {"method": "The volume that VASP's r²SCAN+rVV10 gave after the learned potential's quench.", "known_error": "It was 4% from the measured density (root mean square) in 45 oxide glasses and dense films.", "g_per_cm3": 2.37}, "thermal_conductivity": {"method": "Calculated by the harmonic theory of Allen and Feldman, in r²SCAN+rVV10 without spin, by our plane-wave PAW DFT code. That relaxed each cell's atoms again at its volume, to 0.003 eV/Å, and found its force constants by perturbation theory, at 500 eV and Γ. They were interpolated to 4×4×4 wavevectors, with the long-ranged forces of the Born charges. A mode's diffusivity sums its couplings to the others by the heat flux, and we gave that sum's delta function a Gaussian's standard deviation of 1.1 meV, which is four spacings of the lower half of the modes. The modes have Bose–Einstein statistics, and the structure is frozen at every temperature. Anharmonicity, the long free paths of sound waves, any electrons' heat and a film's interfaces are left out.", "known_error": "It usually reads low, and it failed its check on films. For about 55 bulk oxide glasses at room temperature, it gave a median 0.8 of the measured value, and 0.65 to 1.1 for eight in ten. About a quarter of those were measured as diffusivities, which we multiplied by our own heat capacities. For 19 oxide and nitride films the median was 0.8 too, but that range was 0.5 to 1.6, and it predicted the changes between one laboratory's films no better than assuming none. In–Zn and In–Ga–Zn oxides read 0.45 to 0.75, and no oxide of Hf or Zr could be checked. Other temperatures are nearly unchecked, and the cold values can be much lower still, as Si₃N₄'s was at 100 K.", "numerical_tests": "In tests on three to fourteen oxide cells each, other k-points, a higher cutoff or HSE06 moved the value at 300 K by under 2%. Twice the atoms moved Al₂O₃'s by 2%, and SiO₂'s by −1 ± 8%. VASP's force constants, with our own sum, agreed within 3% in two cells.", "cautions": ["Some of these results are doubtful; see the notes after them."], "at_300_k_w_per_m_k": 0.6, "its_standard_error_over_the_cells": 0.03, "by_cell_at_300_k_w_per_m_k": {"1": 0.62, "2": 0.681, "3": 0.519, "4": 0.548, "5": 0.673, "6": 0.558}, "thermal_diffusivity_at_300_k_mm2_per_s": 0.327, "by_temperature_w_per_m_k": {"100 K": 0.374, "150 K": 0.469, "200 K": 0.528, "250 K": 0.569, "300 K": 0.6, "400 K": 0.642, "500 K": 0.668, "600 K": 0.686}, "notes_on_the_results": {"cautions": ["In cells 1 and 5, some interpolated modes away from Γ are imaginary, and are left out."]}}, "minimum_thermal_conductivity": {"method": "Cahill and Pohl's formula, for comparison, with the speeds of sound from Voigt's averages of VASP's r²SCAN+rVV10 elastic constants. For those a learned potential proposed how the ions follow a strain.", "known_error": "For about 75 oxides and nitrides, the value at 300 K was a median 1.0 times the measured one, and 0.7 to 1.6 for eight in ten. Such cells' Young's moduli average about a fifth under the measured ones, so the speeds are probably a tenth low.", "longitudinal_and_transverse_speeds_km_per_s": [4.66, 2.58], "at_300_k_w_per_m_k": 0.8, "at_high_temperature_w_per_m_k": 0.87}, "thermodynamics": {"method": "Our harmonic sums over the same r²SCAN+rVV10 modes of our DFT code, at constant volume.", "known_error": "They weren't checked against measurements. They leave out anharmonicity, expansion, the glass transition and the configurational entropy.", "heat_capacity_j_per_g_k": {"100 K": 0.366, "150 K": 0.512, "200 K": 0.621, "250 K": 0.705, "300 K": 0.773, "400 K": 0.873, "500 K": 0.939, "600 K": 0.983}, "vibrational_entropy_at_300_k_j_per_k_and_mole_of_atoms": 20.0, "zero_point_energy_mev_per_atom": 82.2}, "vibrations": {"method": "Our sums over the same harmonic r²SCAN+rVV10 modes and Allen–Feldman diffusivities of our DFT code, with the cells pooled. A participation ratio is 1 where all atoms share a mode's energy equally.", "known_error": "They weren't checked against measurements. In four cells of various glasses, VASP's wavenumbers agreed within about 5 cm⁻¹ (root mean square). So small a cell describes the lowest band poorly, and overstates a localised mode's participation ratio.", "columns": ["per cent of the modes", "their mean diffusivity in mm²/s", "per cent of the conductivity at 300 K", "their mean participation ratio at Γ", "per cent of the infrared intensity at Γ, by the Born charges of every cell"], "by_wavenumber_per_cm": {"0 to 100": [11.4, 0.596, 29.8, 0.27, 1.0], "100 to 200": [20.3, 0.396, 34.2, 0.3, 3.8], "200 to 300": [13.8, 0.286, 15.5, 0.35, 3.8], "300 to 400": [11.1, 0.201, 7.8, 0.36, 3.7], "400 to 500": [10.8, 0.219, 7.2, 0.39, 10.6], "500 to 600": [4.3, 0.116, 1.3, 0.28, 2.0], "600 to 700": [4.1, 0.117, 1.0, 0.23, 3.3], "700 to 800": [4.9, 0.119, 1.0, 0.2, 6.0], "800 to 900": [1.9, 0.032, 0.1, 0.08, 6.6], "900 to 1000": [5.7, 0.121, 0.7, 0.13, 25.8], "1000 to 1100": [8.1, 0.175, 1.0, 0.18, 23.5], "1100 to 1200": [3.6, 0.216, 0.5, 0.12, 9.8]}}, "dielectric_response": {"method": "Perturbation theory in r²SCAN+rVV10 by our DFT code, on a shifted 2×2×2 mesh, with the ions' part from the harmonic modes at Γ. One soft mode can dominate that part in a cell, so these are medians over every cell.", "known_error": "These weren't themselves checked against measurements. In 356 oxide cells both constants were a median 2% above those of a method in VASP, whose static constant erred by about 25% against measured oxides. That one was 1.6 to 1.8 times too high for five of nine films with much La or Zr, and only 0.4 to 0.6 of the four highest measured constants, those of Nb₂O₅, SrTa₂O₆, LaLuO₃ and a bismuth borate.", "electronic_dielectric_constant": 2.22, "static_dielectric_constant": 6.13, "mean_born_charges_e": {"K": 1.15, "Na": 1.03, "O": -1.6, "Si": 2.9}}, "run_times": ["r²SCAN+rVV10 relaxation, perturbation theory with a field and Allen–Feldman sums in our DFT code, 6 runs (99 atoms): 493 to 725 s each on 16 vCPUs (AMD EPYC)."]}